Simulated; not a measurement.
{"formula": "La8Ir3Pt2", "space_group": "P-1", "property": "Bader charges", "method": {"name": "r²SCAN, with Bader's analysis of the density", "program": "our DFT code", "known_error": "In our tests on over 100 crystals, our DFT code's and VASP's mean charges of an element differed by 0.01 e in the median, and by about 0.3 e at most, in perchlorates, where our DFT code's match a calculation with all the electrons."}, "notes": ["Sites are numbered by element in the order of the structure's list, and are given only where an element's atoms differ by 0.05 e or more.", "A Bader charge is not an oxidation state: in a salt it's usually smaller, and in an alloy it also counts how the atoms share the space.", "Our own script averages the atoms' charges, and gives any maximum of the density on a bond between two like atoms of a non-metal or metalloid to those atoms.", "Electrons between the atoms, as in an electride, count as an atom's unless the density has a maximum there.", "The values leave out spin–orbit coupling."], "structure": {"cell": {"a": 7.373, "b": 7.676, "c": 8.241, "alpha": 104.26, "beta": 114.46, "gamma": 96.55}, "sites": [["La", "2i", 0.1791, 0.4052, 0.7034], ["La", "2i", 0.2317, 0.9266, 0.799], ["La", "2i", 0.3028, 0.3715, 0.2038], ["La", "2i", 0.3034, 0.8757, 0.2546], ["Ir", "1a", 0, 0, 0], ["Ir", "2i", 0.477, 0.7046, 0.0355], ["Pt", "2i", 0.2899, 0.666, 0.5103]], "relaxed_in": "r²SCAN", "starting_structure": "a calculated one from the Alexandria database"}, "values": {"mean_charges_e": {"La": 1.26, "Ir": -2.01, "Pt": -2.03}, "charges_of_unlike_sites_e": {"La1": 1.26, "La2": 1.22, "La3": 1.38, "La4": 1.2, "Ir1": -2.14, "Ir2": -1.95}, "mean_basin_volumes_Å3": {"La": 27.3, "Ir": 34.4, "Pt": 38.7}}, "ground_state": {"method": "r²SCAN", "program": "our DFT code", "energy_above_hull_meV_per_atom": 45, "magnetic_order": "none"}, "run_times": {"this_property": ["Our DFT code, r²SCAN single point with Bader charges (13 atoms, 280 k-points): 46 s on 16 vCPUs (AMD EPYC)."]}}